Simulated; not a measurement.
{"formula": "K2Co(SeO3)2", "space_group": "C2/m", "property": "magnetic ordering temperature, exchange couplings and magnons", "method": {"name": "r²SCAN+U (U = 2.3 eV on Co) fit to collinear orders' energies, with a classical Monte Carlo", "program": "The DFT code and UppASD 6.0.2", "known_error": "On oxides and fluorides with a U it was mostly too low, and came within a quarter of the measured ordering temperature for 7 of 9 in our first test but only 1 of 11 in a second, where it gave 0.1 to 2 times the measured one, and it was far too high for a ferromagnetic iodide."}, "notes": ["These values belong to the calculated collinear order, which may well not be the real one, and another order would have others.", "The couplings are from the energies of collinear orders, with the relaxed crystal held. 17 runs were made, in cells of up to 44 atoms. The k-meshes have 16 to 32 points.", "The model leaves out anisotropy, which can hold a collinear order against a small gain.", "The Curie–Weiss temperature is much rougher than an ordering temperature, and can have the wrong sign where couplings compete.", "A coupling's neighbours are the number of such pairs that an atom of its first site has, on average.", "With the same couplings, quantum spins S would have mean-field and Curie–Weiss temperatures (S + 1)/S times as large as these classical ones.", "With a U the couplings and magnons may still be too strong. Classical spins order too low, which can hide that in the temperature.", "The remaining notes are on the crystal's structure and ground state.", "In our tests on oxides, the gap in r²SCAN with a U missed measured ones by 0.5 eV on average, and was about as often too wide as too narrow.", "r²SCAN+U can choose the wrong magnetic order, or give one to a crystal that really has none."], "caution": "Some of these results are doubtful; see the notes after them.", "structure": {"cell": {"a": 9.587, "b": 5.515, "c": 6.942, "beta": 117.13}, "sites": [["K", "4i", 0.1939, 0, 0.5824], ["Co", "2a", 0, 0, 0], ["Se", "4i", 0.3696, 0, 0.107], ["O", "4i", 0.2496, 0, 0.2266], ["O", "8j", 0.0104, 0.2579, 0.7785]], "relaxed_in": "r²SCAN+U (U = 2.3 eV on Co)", "starting_structure": "a calculated one from the Materials Project"}, "values": {"neel_temperature_K": null, "mean_field_temperature_K": null, "curie_weiss_temperature_K": -31, "model_keeps_the_order": false, "magnon_bandwidth_meV": null, "mean_spins_with_what_they_induce_μB": {"Co": 3.0}, "chief_couplings": [{"pair": "Co–Co", "distance_Å": 5.53, "neighbours": 2, "spins": "opposed", "J_meV": -1.38}, {"pair": "Co–Co", "distance_Å": 5.53, "neighbours": 4, "spins": "half opposed", "J_meV": -1.29}, {"pair": "Co–Co", "distance_Å": 6.94, "neighbours": 2, "spins": "opposed", "J_meV": -0.02}, {"pair": "Co–Co", "distance_Å": 6.96, "neighbours": 2, "spins": "parallel", "J_meV": -0.03}, {"pair": "Co–Co", "distance_Å": 6.96, "neighbours": 2, "spins": "opposed", "J_meV": -0.02}]}, "ground_state": {"method": "r²SCAN+U", "program": "dft", "energy_above_hull_meV_per_atom": 0, "magnetic_order": "antiferromagnetic"}, "notes_on_the_results": {"notes": ["They are fitted to E = −Σ J e·e over pairs of unit vectors, so a positive J favours parallel spins. There are 7 couplings, out to 8.9 Å, which take in those of longer bonds. Of the couplings, 1 is too small to tell from none, and taken as none. The fit has no separate term for one bond within that reach, at 8.87 Å, so its coupling is either missing or taken in by others. The fit misses the energies by 0.02 meV per spin, where those energies span 5.5 meV per spin.", "All of one atom's couplings add up to: Co +2.81 meV. In such a sum each counts as positive where it favours this order. In the model, parallel spins lie 5.4 meV per spin above this order, with the structure held.", "Cooled in UppASD, the model ends in a spiral or canted state, 0.58 meV per spin below this order. That gain is 29.1% of the cooled state's energy. In that state the Co–Co pairs at 5.53 Å that are parallel in this order have a mean cosine of −0.50, and the Co–Co pairs at 5.53 Å that are opposed in this order have a mean cosine of −0.50.", "In a classical Monte Carlo (UppASD) the cooled state orders at 4.7 K, against 15 K in mean field. Since that state isn't the collinear order that was calculated, neither of its temperatures is given as a value. In one direction its order has next to no stiffness, since its layers or chains are hardly coupled or since couplings cancel, and a lone layer or chain of such spins never quite orders. So the Monte Carlo's figure is only an estimate: the temperature at which the order spreads across the finite sample that was simulated, or across one of its layers. Whether and where the real crystal orders would depend on its anisotropy and on quantum fluctuations, which are left out.", "The remaining notes are on the crystal's structure and ground state.", "The crystal's structure is within 0.1 Å of space group R-3m."]}, "run_times": {"this_property": ["r²SCAN+U single point, 17 runs (spin-polarised): from 13 s (22 atoms, 32 k-points) to 41 s (44 atoms, 16 k-points) on 16 vCPUs (AMD EPYC), summing to 7.9 min.", "UppASD, classical Heisenberg Monte Carlo temperature scan with the model's ground state (2 spins and 12 couplings per cell, supercells of some thousands of spins): 31 s on 16 vCPUs (Intel Xeon).", "Together these used 2.2 vCPU-hours."]}}